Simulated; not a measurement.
{"formula": "Cu2GeS3", "space_group": "Imm2", "property": "dilute substitutional solute", "of": {"solute": "B", "on_the_site_of": "S"}, "method": {"name": "r²SCAN supercell, relaxed in a fixed cell and corrected for its strain", "program": "dft", "known_error": "In pure non-magnetic metals, plain r²SCAN missed 22 measured heats of solution by 0.13 eV on average and up to 0.5, 32 changes of volume by 0.6 Å³ and up to 3.8, with transition metals' the worst, and 18 bindings with a vacancy by 0.07 eV and up to 0.2, and all three heats at saturation were 0.3 to 0.7 eV too high; no compound was checked."}, "notes": ["One atom of B took the place of one of S in a supercell of 54 atoms that repeats every 11.1 Å, and the atoms were relaxed in the fixed cell. Each of two unlike sites was calculated.", "An element's sites are numbered in the order in which the structure lists them.", "The remaining notes are on the crystal's structure and ground state.", "r²SCAN puts Cu's and Ag's filled d levels too high, so such a compound's gap is typically 0.6 to 1.1 eV too narrow, and can close."], "caution": "Some of these results are doubtful; see the notes after them.", "structure": {"cell": {"a": 3.748, "b": 11.105, "c": 5.277}, "sites": [["Cu", "4d", 0, 0.3334, 0], ["Ge", "2a", 0, 0, 0.0304], ["S", "2b", 0, 0.5, 0.2591], ["S", "4d", 0, 0.1678, 0.2562]], "relaxed_in": "r²SCAN", "starting_structure": "a calculated one from the Materials Project"}, "values": {"replaces": "S", "site": ["S", "2b", 0, 0.5, 0.2591], "heat_of_solution_from_its_element_eV": 1.89, "chemical_potential_of_the_replaced_atom_for_that_heat_from_its_element_eV": -0.6, "heat_of_solution_at_saturation_eV": 2.25, "change_of_volume_Å3_per_solute_atom": -12.1}, "ground_state": {"method": "r²SCAN", "program": "dft", "energy_above_hull_meV_per_atom": 11, "magnetic_order": "none"}, "notes_on_the_results": {"notes": ["Its heat of solution on S1 is 1.89 eV, counted from α-rhombohedral B (space group R-3m). That is for the growth of the host that favours the solute most, with a chemical potential, counted from the element at 0 K, of −0.60 eV for S, in equilibrium with elemental Ge and solid GeS₂ from the Materials Project. The heat would be 2.84 eV on S2. At saturation the heat on S1 is 2.25 eV, with chemical potentials, counted from the elements at 0 K, of −0.36 eV for B and −0.60 eV for S, in equilibrium with elemental Ge, solid GeS₂ from the Materials Project and solid BS from our own calculations. That heat depends on how stable solid BS really is, for which only a predicted structure was used. The higher the heat at saturation, the less dissolves there. The other elements' sites weren't calculated, and may be cheaper.", "With the B on S1, relaxing moves the nearest atoms: 2 Cu by 0.38 Å inwards; 2 Ge by 0.21 Å inwards. The B ends 0.13 Å off the site, and as nearest neighbours has 2 Cu at 2.01 Å and 2 Ge at 2.07 Å. By the cell's stress and the host's bulk modulus, each atom of B would shrink the crystal by 12.1 Å³, or 66% of a mean atom's volume. For the fixed cell's strain, 0.03 eV has been taken off its energy there. For a large misfit, larger cells changed the heats by up to 0.2 eV in our three tests, and may change them by more. This state has no moments, and no run started with one on the solute.", "On S2 the B would change the volume by −9.9 Å³, and has 3 Cu at 1.97 Å and 1 Ge at 2.00 Å.", "No site between the atoms was calculated. Each cell was relaxed again after the B had been pushed 0.3 Å off its place, so that no symmetry could hold it. That gained no more than 0.02 eV. A lower form may still have been missed. Zero-point motion and the entropy of vibrations are left out.", "Only the neutral solute was calculated. The host's bands only touch or overlap slightly, so the real crystal may have a gap, and a charged solute may then cost less."]}, "run_times": {"this_property": ["Choice of a supercell: 4 s on 16 vCPUs (AMD EPYC).", "r²SCAN single point (6 atoms, 1,296 k-points): 27 s on 4 vCPUs (AMD EPYC).", "r²SCAN single point, 2 runs (6 atoms, 1,296 k-points): 26 s each on 4 vCPUs (AMD EPYC).", "r²SCAN single point, 4 runs (54 atoms): from 45 s (16 k-points, spin-polarised) to 2.5 min (144 k-points) on 16 vCPUs (AMD EPYC), summing to 5.8 min.", "r²SCAN relaxation in a fixed cell, 6 runs (54 atoms, 16 k-points): from 33 s (5 steps) to 60 s (7 steps) on 16 vCPUs (AMD EPYC), summing to 4.7 min.", "Together these used 2.9 vCPU-hours.", "Its runs, timed or not, include those on the perfect crystal, but not any shared ones behind its elements' energies and its competing phases."]}}